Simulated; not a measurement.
{"formula": "CrGeS3", "space_group": "P2_1/m", "property": "magnetic ground state among collinear orders", "method": {"name": "r²SCAN+rVV10", "program": "dft", "known_error": "On insulators without a U in our tests, it told rightly whether a magnet has a net moment or is an antiferromagnet in 124 of 135, missed measured ordered moments by 0.4 μB on average, and gave an order to 9 of 22 that really have none. Its competing phases and elements may have used any of our builds. Put on one zero, their energies agreed within 0.13 meV per atom in nine of ten, but about one magnetic run in fifty ended in another state."}, "notes": ["The moments are spins alone, and a site's is that within a sphere whose radius is about 0.4 of its atom's shortest bond.", "A label such as S1 counts that element's sites, in the structure's order."], "caution": "Some of these results are doubtful; see the notes after them.", "values": {"magnetic_order": "antiferromagnetic", "kind_of_order_is_decided_in_this_method": true, "net_moment_μB_per_formula_unit": 0.0, "site_moments_μB": {"Cr": [2.71, -2.71], "Ge": [0.09, -0.09], "S1": [0.12, -0.12], "S2": [0.08, -0.08], "S3": [0.04, -0.04]}, "list_of_orders": [{"order": "the ground state's order (spins opposed in none of the Cr–Cr pairs at 3.47 Å, all at 3.54 Å, none at 6.11 Å and none at 6.18 Å)", "energy_meV_per_magnetic_atom": -38}, {"order": "spins opposed in none of the Cr–Cr pairs at 3.47 Å, all at 3.54 Å, all at 6.11 Å and none at 6.18 Å", "energy_meV_per_magnetic_atom": -37}, {"order": "parallel spins", "energy_meV_per_magnetic_atom": 0}, {"order": "spins opposed in none of the Cr–Cr pairs at 3.47 Å, none at 3.54 Å, all at 6.11 Å and none at 6.18 Å", "energy_meV_per_magnetic_atom": 2.5}, {"order": "spins opposed in all of the Cr–Cr pairs at 3.47 Å, half at 3.54 Å, half at 6.11 Å and all at 6.18 Å", "energy_meV_per_magnetic_atom": 11.9}]}, "structure": {"cell": {"a": 6.154, "b": 3.502, "c": 8.703, "beta": 91.22}, "sites": [["Cr", "2e", 0.0748, 0.25, 0.1621], ["Ge", "2e", 0.4291, 0.25, 0.7968], ["S", "2e", 0.081, 0.25, 0.6901], ["S", "2e", 0.3929, 0.25, 0.3286], ["S", "2e", 0.7599, 0.25, 0.99]], "relaxed_in": "r²SCAN+rVV10", "starting_structure": "a calculated one from the Alexandria database"}, "ground_state": {"method": "r²SCAN+rVV10", "program": "dft", "energy_above_hull_meV_per_atom": 46}, "notes_on_the_results": {"notes": ["By their coarse meshes of k-points, the list's energies can be several meV off.", "Another structure of this formula, one built by analogy with a form of CrGeTe₃, in space group R-3, lies 17 meV per atom below the crystal.", "Spins are opposed in all of the Cr–Cr pairs at 3.43 Å and in none at 3.50 Å. The spins form (001) layers 2.8 to 5.9 Å apart, two up and two down.", "This is the lowest state found from 11 collinear starts. The list's distances and energies, per Cr, are from rougher runs with fewer k-points, on the structure relaxed from parallel spins. With the two compared states relaxed and with the full k-points, this state lies 79 meV per Cr below parallel spins. The list leaves out further states, from +4.0 up.", "This order ends lower than in the list, after a relaxation that strains the crystal by up to 1.3% and shifts atoms by up to 0.08 Å.", "Calculated moments can open a gap as narrow as this crystal's in one that is really a metal, as r²SCAN's do in TaSe₂, though a real gap may also be wider."]}}